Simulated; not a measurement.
{"formula": "Y2C", "space_group": "P6_3/mmc", "property": "magnetic ground state among collinear orders", "method": {"name": "r²SCAN", "program": "dft", "known_error": "On metals with no moment on V to Ni or in an f shell in our tests, it told rightly whether a magnet has a net moment or is an antiferromagnet in 4 of 7, gave moments to 7 of 18 that have no magnetic order, and made weak magnets' moments several times too large. Its competing phases and elements may have used any of our builds. Put on one zero, their energies agreed within 0.13 meV per atom in nine of ten, but about one magnetic run in fifty ended in another state."}, "notes": ["The moments are spins alone, and a site's is that within a sphere whose radius is about 0.4 of its atom's shortest bond.", "The polarisation is averaged over about 0.1 eV."], "caution": "Some of these results are doubtful; see the notes after them.", "structure": {"cell": {"a": 3.593, "c": 12.533}, "sites": [["Y", "4f", "1/3", "2/3", 0.1072], ["C", "2a", 0, 0, 0]], "relaxed_in": "r²SCAN", "starting_structure": "a calculated one from the Alexandria database"}, "values": {"magnetic_order": "ferromagnetic", "kind_of_order_is_decided_in_this_method": false, "net_moment_μB_per_formula_unit": 0.34, "magnetisation_T": 0.056, "site_moments_μB": {"Y": 0.03}, "spin_polarisation_at_fermi_level_percent": 9, "list_of_orders": [{"order": "parallel spins", "energy_meV_per_magnetic_atom": 0}, {"order": "no moments", "energy_meV_per_magnetic_atom": 15.9}]}, "ground_state": {"method": "r²SCAN", "program": "dft", "energy_above_hull_meV_per_atom": 34}, "notes_on_the_results": {"notes": ["A rougher run with slight opposed spins ended close enough in energy to parallel spins that those may not be the lowest, so the kind of order isn't decided.", "By their coarse meshes of k-points, the list's energies can be several meV off.", "In a separate calculation of its elastic constants at 0 K, a strain lowered the structure's energy, so it came out mechanically unstable. These values are for it undistorted.", "The crystal lies 34 meV per atom above another structure of this formula, a measured one (COD 1531888) in space group R-3m.", "DFT often gives a metal weak moments that the real one lacks, so this one's may not be real.", "This is the lowest state found from seven collinear starts. The list's distances and energies, per Y, are from rougher runs with fewer k-points, on the structure relaxed from parallel spins. With the two compared states relaxed and with the full k-points, the best other state lies 15.3 meV per Y higher. Most of the moment lies outside the spheres of the atoms that count as magnetic, so these energies aren't couplings between those atoms' spins. One rougher run, whose opposed spins are slight within the atomic spheres, ended 6.4 meV per Y above parallel spins, and isn't counted among the other states. So parallel spins may lead by less or not at all."]}}